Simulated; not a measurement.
{"material": "amorphous SiO₂/largely crystalline HfO₂ with an oxide layer of 75% Be and 25% Ti", "family": "dipole layers between amorphous silica and largely crystalline hafnia", "design": {"dopant": "Ti", "codopant": "Be", "share": 75}, "added_cations_1e14_per_cm2": {"Be": 5.44, "Ti": 1.81}, "method": "Learned potentials made this structure. NEP89 quenched the two films, and PET-MAD relaxed them, and then, with every mass set to 25 u, melted the middle of the stack at 5000 K, held it at 3200 K for 4.5 ps, cooled it to 1400 K in 9 ps and then to 100 K, and relaxed it. r²SCAN at 500 eV (PAW, Γ point, dipole correction) then relaxed it for up to 12 steps, towards 0.12 eV/Å. Atoms tagged 0 stayed where the potentials put them, and those tagged 2 moved as one body. The undoped stacks' and crystalline oxides' values were calculated beforehand in the DFT code, with the same PAW files. A threshold shift is the vacuum step of a blank, which is the same stack with a layer of HfO₂, less this stack's.", "check_against_measurements": "This method missed its check: for six elements, differences between mean shifts were 0.32 V off, where 0.25 was allowed and predicting no change gives 0.44. That supports a large change's direction, and not its size. The other quantities are unchecked. No measured shift was compared for Be. Measured with Ti alone, in other stacks: about +0.25 V for 1 nm of its oxide (Maeng et al., Applied Physics Letters 96, 082905, 2010).", "limits": "There is no silicon channel, gate metal or fixed charge, and the layer was put at the interface by hand. The potentials have no explicit long-range electrostatics. PET-MAD's energies favour large dipoles more than r²SCAN's do, so it probably exaggerates differences between layers. The slab's free faces can set its gap. The melt's height is fixed by an assumed volume for each oxide, which the added thickness mostly repeats.", "note": "This is one small glass. Its step scatters from glass to glass by 0.6 to 1.2 V, depending on the layer, so only the mean of many is a prediction. A state's shares are as the DFT code divides it among the atoms, and another division would give other shares.", "zero_of_the_shifts": "The blank only adds HfO₂ to HfO₂, which should shift nothing, yet its vacuum step lies 0.26 ± 0.05 V from that of the stack with no layer, for an unknown cause. So the zero of these shifts is unsure by about that much, and those from the blank were mostly more negative than the measured ones.", "threshold_shift_of_all_cells_V": {"mean": 0.125, "standard_error": 0.074, "cells": 128, "mean_from_the_stack_with_no_layer": 0.389}, "r2SCAN": {"vacuum_step_hafnia_less_silica_eV": -3.563, "slab_gap_eV": 3.063, "highest_filled_state_shares": {"O": 0.95, "Si": 0.03, "Hf": 0.0, "Be": 0.01, "Ti": 0.0}, "lowest_empty_state_shares": {"O": 0.2, "Si": 0.0, "Hf": 0.08, "Be": 0.0, "Ti": 0.71}, "threshold_shift_V": 1.619, "largest_force_left_eV_per_angstrom": 0.089, "dopants": {"Be": {"effective_coordination_number": 3.3, "oxygen_bond_angstrom": 1.568, "share_of_its_oxygens_on_Si": 0.58, "share_of_its_oxygens_on_Hf": 0.58}, "Ti": {"effective_coordination_number": 3.95, "oxygen_bond_angstrom": 1.844, "share_of_its_oxygens_on_Si": 0.33, "share_of_its_oxygens_on_Hf": 0.67}}, "Si_O_Si_bridges": 39, "oxygens_on_one_Si": 18, "O_O_bonds": 0}, "structure_from_the_learned_potentials": {"cell_angstrom": [10.5, 10.5, 28.0], "elements": "O O O O O Si Si O Si Si Si Si O O O O O O Si O O O Si O Si Si O Si Si O O O O O O Si O O O O Si O O O O Si Si Si O O O Si Si Si O O O O O O O Si O O O Si O O Si Si O O Hf Hf O Hf Hf O Hf O O O O O Hf O O O O Hf O O Hf Hf Hf Hf Hf O Hf O O Hf Hf O O O O O O O O Hf O O Hf O Hf O O O O O Hf O O Hf O O O O O Hf O O O O Hf O Hf O O O Hf O Be Ti O O O O O Be Be Be O O Be O O O Be Ti", "tags": "111000101010110100111100010011000101110011101011010100111101110001110000212121122211121111122121111122212111222222222221211111122122211121121222111111111111111111", "positions_angstrom": [[7.248, 0.636, 9.703], [1.129, 7.876, 9.673], [7.202, 8.284, 14.508], [3.056, 2.138, 5.317], [9.836, 2.84, 7.61], [6.588, 8.017, 8.567], [7.945, 6.946, 10.737], [6.633, 6.939, 7.363], [2.677, 8.212, 9.325], [5.746, 5.693, 6.875], [6.067, 1.685, 13.694], [9.728, 3.36, 6.056], [9.288, 9.766, 10.575], [0.599, 6.465, 17.89], [7.892, 8.933, 8.412], [4.499, 2.156, 13.581], [4.562, 0.267, 6.485], [6.863, 2.815, 7.55], [7.699, 5.159, 15.928], [2.428, 2.466, 11.889], [6.569, 1.382, 12.17], [6.563, 7.497, 10.098], [1.737, 2.535, 6.151], [1.404, 1.349, 7.227], [3.181, 6.99, 6.73], [0.141, 6.573, 9.77], [0.522, 5.616, 8.559], [4.098, 9.515, 7.351], [7.41, 9.678, 15.196], [3.749, 9.548, 13.014], [2.936, 9.624, 8.503], [5.341, 8.984, 8.24], [10.031, 4.957, 6.181], [2.31, 3.024, 14.67], [1.696, 6.51, 6.329], [1.346, 1.405, 11.167], [3.536, 8.364, 10.687], [2.183, 0.025, 11.097], [3.284, 7.019, 8.365], [5.412, 4.876, 8.236], [3.6, 9.819, 11.41], [0.735, 1.752, 9.686], [6.95, 2.824, 14.331], [1.871, 3.975, 6.92], [6.273, 0.324, 14.762], [6.883, 3.196, 5.955], [2.276, 5.696, 13.744], [3.154, 2.999, 13.23], [3.531, 8.483, 6.228], [3.265, 4.632, 13.021], [0.426, 2.668, 5.195], [3.334, 8.394, 14.096], [5.512, 3.273, 8.35], [0.095, 1.511, 8.183], [9.075, 6.93, 9.554], [7.736, 5.498, 11.373], [9.006, 5.668, 16.753], [0.274, 5.797, 11.179], [6.562, 4.777, 5.826], [4.792, 0.218, 10.787], [7.173, 9.399, 16.912], [8.506, 10.174, 9.25], [9.449, 0.382, 8.085], [4.343, 6.039, 6.15], [8.344, 2.953, 5.348], [6.058, 1.226, 10.612], [5.578, 2.619, 9.857], [8.727, 7.641, 12.02], [0.892, 5.282, 7.021], [4.426, 1.811, 6.108], [4.299, 2.592, 7.531], [5.72, 2.302, 5.26], [7.344, 1.815, 22.375], [0.352, 2.977, 18.626], [2.091, 0.672, 22.794], [0.231, 8.234, 18.685], [3.844, 1.822, 22.374], [5.688, 9.559, 19.136], [9.045, 0.419, 17.469], [2.088, 5.925, 22.802], [0.341, 3.075, 20.796], [9.091, 8.365, 22.744], [1.241, 0.647, 15.359], [2.153, 9.099, 18.953], [3.578, 2.691, 18.614], [5.596, 0.671, 22.798], [5.554, 4.299, 19.116], [2.479, 5.611, 15.396], [5.486, 1.772, 18.885], [7.29, 2.891, 18.656], [0.997, 3.909, 16.625], [0.339, 5.6, 20.987], [3.839, 7.075, 22.372], [2.309, 10.371, 16.98], [9.092, 9.733, 21.265], [9.366, 5.471, 12.528], [7.356, 8.25, 18.716], [3.799, 3.882, 16.976], [5.121, 5.35, 17.449], [8.934, 7.083, 18.909], [9.089, 5.923, 22.805], [0.34, 1.818, 22.375], [5.593, 9.736, 21.269], [7.288, 1.418, 17.198], [5.591, 5.927, 22.801], [6.366, 6.127, 15.831], [3.838, 1.273, 16.957], [2.065, 4.001, 19.2], [7.344, 0.35, 20.977], [5.591, 3.114, 22.749], [9.092, 3.11, 22.757], [2.09, 9.739, 21.266], [2.088, 8.366, 22.738], [0.34, 8.326, 20.785], [7.342, 7.072, 22.374], [0.34, 0.353, 20.979], [9.091, 4.482, 21.282], [7.351, 3.073, 20.796], [5.587, 8.368, 22.744], [3.515, 6.432, 17.889], [3.842, 8.327, 20.786], [0.644, 5.38, 13.824], [0.429, 5.937, 15.929], [10.354, 7.675, 15.314], [10.199, 1.928, 16.953], [5.544, 0.353, 17.448], [0.291, 9.641, 17.233], [7.346, 8.322, 20.788], [3.84, 5.6, 20.989], [10.446, 9.274, 13.104], [3.845, 0.353, 20.982], [5.591, 4.488, 21.279], [2.093, 3.113, 22.749], [4.6, 7.753, 14.806], [9.032, 1.799, 19.035], [9.22, 4.365, 19.044], [0.339, 7.074, 22.371], [8.937, 10.25, 15.339], [4.016, 8.079, 18.694], [9.09, 0.667, 22.795], [5.882, 6.998, 18.505], [7.343, 5.599, 20.988], [2.088, 4.486, 21.278], [3.843, 3.075, 20.792], [9.432, 5.749, 18.295], [0.617, 2.353, 15.371], [4.092, 9.319, 17.148], [7.021, 4.112, 16.995], [1.878, 1.488, 18.464], [0.173, 1.332, 12.224], [8.989, 3.537, 12.443], [8.295, 3.391, 13.93], [6.031, 7.393, 14.897], [2.565, 4.108, 15.987], [2.542, 7.207, 13.276], [8.392, 4.93, 14.489], [9.519, 8.996, 11.849], [2.251, 8.981, 15.208], [9.031, 9.58, 19.089], [9.661, 2.463, 14.402], [9.809, 2.328, 12.811], [0.245, 9.37, 14.768]]}, "structure_after_r2SCAN": {"cell_angstrom": [10.5, 10.5, 28.0], "elements": "O O O O O Si Si O Si Si Si Si O O O O O O Si O O O Si O Si Si O Si Si O O O O O O Si O O O O Si O O O O Si Si Si O O O Si Si Si O O O O O O O Si O O O Si O O Si Si O O Hf Hf O Hf Hf O Hf O O O O O Hf O O O O Hf O O Hf Hf Hf Hf Hf O Hf O O Hf Hf O O O O O O O O Hf O O Hf O Hf O O O O O Hf O O Hf O O O O O Hf O O O O Hf O Hf O O O Hf O Be Ti O O O O O Be Be Be O O Be O O O Be Ti", "tags": "111000101010110100111100010011000101110011101011010100111101110001110000212121122211121111122121111122212111222222222221211111122122211121121222111111111111111111", "positions_angstrom": [[7.234, 0.642, 9.684], [1.118, 7.908, 9.648], [7.061, 8.497, 14.295], [3.056, 2.138, 5.317], [9.836, 2.84, 7.61], [6.588, 8.017, 8.567], [7.925, 6.947, 10.678], [6.633, 6.939, 7.363], [2.674, 8.215, 9.31], [5.746, 5.693, 6.875], [5.963, 1.798, 13.598], [9.728, 3.36, 6.056], [9.264, 9.791, 10.57], [0.506, 6.596, 17.839], [7.892, 8.933, 8.412], [4.427, 2.32, 13.436], [4.562, 0.267, 6.485], [6.863, 2.815, 7.55], [7.654, 5.303, 15.752], [2.392, 2.569, 11.739], [6.526, 1.372, 12.142], [6.537, 7.519, 10.1], [1.737, 2.535, 6.151], [1.404, 1.349, 7.227], [3.181, 6.99, 6.73], [0.145, 6.604, 9.732], [0.522, 5.616, 8.559], [4.098, 9.515, 7.351], [7.282, 9.842, 15.062], [3.739, 9.652, 12.978], [2.936, 9.624, 8.503], [5.341, 8.984, 8.24], [10.031, 4.957, 6.181], [2.25, 3.167, 14.503], [1.696, 6.51, 6.329], [1.32, 1.443, 11.14], [3.506, 8.386, 10.69], [2.151, 0.066, 11.087], [3.284, 7.019, 8.365], [5.412, 4.876, 8.236], [3.575, 9.862, 11.362], [0.673, 1.775, 9.694], [6.854, 2.926, 14.232], [1.871, 3.975, 6.92], [6.098, 0.492, 14.748], [6.883, 3.196, 5.955], [2.189, 5.832, 13.584], [3.086, 3.148, 13.059], [3.531, 8.483, 6.228], [3.16, 4.779, 12.829], [0.426, 2.668, 5.195], [3.254, 8.508, 14.029], [5.512, 3.273, 8.35], [0.095, 1.511, 8.183], [9.078, 6.964, 9.527], [7.712, 5.48, 11.254], [9.034, 5.691, 16.528], [0.291, 5.827, 11.145], [6.562, 4.777, 5.826], [4.764, 0.242, 10.726], [7.025, 9.544, 16.743], [8.494, 10.186, 9.229], [9.449, 0.382, 8.085], [4.343, 6.039, 6.15], [8.344, 2.953, 5.348], [6.038, 1.235, 10.569], [5.571, 2.643, 9.865], [8.694, 7.612, 11.987], [0.892, 5.282, 7.021], [4.426, 1.811, 6.108], [4.299, 2.592, 7.531], [5.72, 2.302, 5.26], [7.213, 2.007, 22.189], [0.26, 3.169, 18.452], [1.96, 0.864, 22.608], [0.079, 8.407, 18.501], [3.712, 2.014, 22.189], [5.556, 9.762, 18.958], [8.953, 0.626, 17.316], [1.957, 6.117, 22.616], [0.21, 3.267, 20.61], [8.96, 8.557, 22.558], [1.131, 0.8, 15.22], [2.018, 9.27, 18.771], [3.483, 2.901, 18.434], [5.465, 0.863, 22.612], [5.416, 4.493, 18.928], [2.478, 5.736, 15.225], [5.366, 1.968, 18.69], [7.178, 3.074, 18.477], [0.991, 4.051, 16.475], [0.208, 5.792, 20.802], [3.708, 7.267, 22.186], [2.201, 10.552, 16.84], [8.961, 9.925, 21.08], [9.323, 5.461, 12.411], [7.204, 8.444, 18.525], [3.759, 4.061, 16.789], [5.034, 5.571, 17.253], [8.771, 7.263, 18.597], [8.958, 6.115, 22.619], [0.21, 2.01, 22.189], [5.462, 9.928, 21.084], [7.194, 1.588, 17.058], [5.46, 6.119, 22.616], [6.379, 6.353, 15.718], [3.695, 1.471, 16.79], [1.962, 4.206, 19.027], [7.213, 0.542, 20.791], [5.46, 3.305, 22.564], [8.961, 3.302, 22.572], [1.959, 9.931, 21.08], [1.957, 8.558, 22.552], [0.209, 8.518, 20.599], [7.211, 7.264, 22.188], [0.209, 0.545, 20.794], [8.96, 4.674, 21.097], [7.22, 3.265, 20.61], [5.456, 8.56, 22.558], [3.403, 6.634, 17.664], [3.711, 8.519, 20.6], [0.559, 5.514, 13.77], [0.48, 6.11, 15.86], [10.286, 7.841, 15.343], [10.108, 2.125, 16.801], [5.418, 0.559, 17.227], [0.169, 9.849, 17.089], [7.215, 8.514, 20.602], [3.709, 5.791, 20.803], [10.374, 9.304, 13.044], [3.714, 0.545, 20.796], [5.46, 4.679, 21.094], [1.962, 3.305, 22.564], [4.49, 7.819, 14.762], [8.929, 1.989, 18.881], [9.102, 4.561, 18.883], [0.208, 7.266, 22.186], [8.806, 10.414, 15.198], [3.89, 8.267, 18.506], [8.959, 0.858, 22.61], [5.734, 7.177, 18.391], [7.212, 5.791, 20.802], [1.957, 4.678, 21.093], [3.712, 3.267, 20.607], [9.356, 5.913, 18.087], [0.548, 2.517, 15.214], [3.983, 9.518, 16.983], [6.942, 4.289, 16.83], [1.771, 1.685, 18.335], [0.211, 1.403, 12.28], [8.909, 3.527, 12.306], [8.18, 3.481, 13.773], [5.952, 7.564, 14.746], [2.526, 4.231, 15.796], [2.43, 7.362, 13.182], [8.23, 5.035, 14.277], [9.46, 8.978, 11.802], [2.162, 9.129, 15.122], [8.889, 9.76, 18.924], [9.548, 2.603, 14.322], [9.726, 2.353, 12.74], [0.142, 9.514, 14.693]]}, "run_times": ["melt and quench of 2 cells with the learned potential PET-MAD, 64 runs (162 atoms): 3,351 to 7,059 s each on 4 vCPUs (AMD EPYC).", "r²SCAN relaxation, 128 runs (162 atoms): 124 to 1,234 s each on 16 vCPUs (AMD EPYC, Intel Xeon).", "HSE06 single point, 4 runs (162 atoms): 381 to 1,154 s each on 16 vCPUs (AMD EPYC, Intel Xeon)."]}